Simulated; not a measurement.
{"formula": "ZnAlSbTe", "space_group": "R3m", "property": "point defect", "of": {"defect": "Sb on Te's site"}, "method": {"name": "r²SCAN+rVV10 supercell at one k-point, searched from several starting structures in PBEsol, corrected for its size, and set against HSE06's band edges", "program": "VASP 6.6.1, with our DFT code for the band edges and the permittivity, and pydefect 0.10.1 for the correction", "known_error": "This sort of defect wasn't checked systematically, but donors' levels deeper than 0.1 eV were 0.4 eV from measured ones on average, and anion vacancies' 0.6 eV; formation energies were 0.5 eV off for Schottky and Frenkel pairs, nearly all in halides, and a like calculation of neutral oxygen vacancies was 0.8 eV off."}, "notes": ["Charges from +1 to −1 were calculated, in a supercell of 48 atoms whose images lie 11.5 Å apart. There, at one mean-value k-point, away from Γ, VASP relaxed eight defect structures with PBEsol, and then, with r²SCAN+rVV10, the best at each charge that the defect held. A relaxation stops, often at its first step in the second functional, once it is predicted to gain under 4 meV more in the first or 8 meV in the second, and that gain is counted. One that runs out of steps may have up to 50 meV left. The size correction (after Kumagai and Oba) uses a static permittivity of 11.0 to 11.2 by axis.", "Only the nearest neighbours are listed, so longer bonds may be left out.", "The remaining notes are on the crystal's structure and ground state.", "The gap in r²SCAN+rVV10 is typically 20 to 30% too narrow, by our tests.", "With spin–orbit coupling a gap in r²SCAN+rVV10 is usually too narrow, so it needn't be nearer the real one than the gap without."], "structure": {"cell": {"a": 4.33, "c": 21.197}, "sites": [["Zn", "3a", 0, 0, 0], ["Al", "3a", 0, 0, 0.4969], ["Sb", "3a", 0, 0, 0.1229], ["Te", "3a", 0, 0, 0.6225]], "relaxed_in": "r²SCAN+rVV10", "starting_structure": "a calculated one from the Alexandria database"}, "values": {"host_band_gap_eV": 2.05, "stable_charges": [0, -1], "transition_levels": [{"charges": "0/-1", "above_valence_band_eV": 0.05, "below_conduction_band_eV": 2.0, "kind": "shallow acceptor"}], "formation_energy_with_fermi_level_at_valence_band_top_eV": {"0": 0.72, "-1": 0.77}, "formation_energy_with_fermi_level_in_mid_gap_eV": -0.25, "growth_for_these_energies": {"favours_the_defect": "most", "chemical_potentials_from_elements_at_0_K_eV": {"Sb": -0.06, "Te": -1.02}, "in_equilibrium_with": ["the phases into which the crystal would decompose, in its place", "solid ZnTe from the Materials Project", "solid ZnSb from the Materials Project"]}, "opposite_growth": {"chemical_potentials_from_elements_at_0_K_eV": {"Sb": -0.47, "Te": -0.93}, "in_equilibrium_with": ["the phases into which the crystal would decompose, in its place", "elemental Al", "solid AlSb from the Materials Project", "solid ZnTe from the Materials Project", "solid ZnAl₂Te₄ from the Materials Project"], "adds_to_formation_energy_eV": 0.5}}, "ground_state": {"method": "r²SCAN+rVV10", "program": "our DFT code", "energy_above_hull_meV_per_atom": 9, "magnetic_order": "none"}, "notes_on_the_results": {"notes": ["Aligned by the mean electrostatic potential, HSE06's valence-band top lies 0.22 eV below r²SCAN+rVV10's, and its conduction-band bottom 0.21 eV above r²SCAN+rVV10's, whose gap is 1.62 eV with the supercell's settings. These values leave out spin–orbit coupling, which narrows the ground state's gap by 0.22 eV. Unless it is said below, a deep level stays put while those edges move, so its depth changes by that edge's shift.", "The level (0/−1) is shallow: no deeper state of its hole was found by a search that began in PBEsol, and a hydrogen-like model with a calculated band mass of 0.49 free-electron masses binds it by roughly 0.054 eV.", "At a charge of −1, it has 3 Zn at 2.57 Å and 1 Al at 2.61 Å, where Te had 1 Al at 2.66 Å and 3 Zn at 2.67 Å.", "These energies put the crystal 9 meV per atom above its competing phases of other formulas, which is within the functional's error, so it is taken as level with them, which narrows the chemical potentials' range or fixes them.", "With the Fermi level less than 1.28 eV below the conduction-band bottom its energy is below zero, so it would form until it had pushed the Fermi level back."]}, "run_times": {"this_property": ["Our DFT code, r²SCAN single point, 2 runs (4 atoms): 4 s (108 k-points) and 7 s (392 k-points) on 4 vCPUs (Intel Xeon 6975P-C).", "Our DFT code, r²SCAN single point with band energies, 3 runs (4 atoms): from 6 s (196 k-points, bands at 4 k-points) to 7 s (108 k-points, bands at 9 k-points) on 4 vCPUs, summing to 20 s.", "Our DFT code, HSE06 single point (4 atoms, 108 k-points): 27 s on 16 vCPUs (AMD EPYC).", "Our DFT code, r²SCAN DFPT Γ-point phonons, permittivity and Born charges with their ground state (4 atoms, 196 k-points, further k-points of its own for the field's response): 30 s on 16 vCPUs (AMD EPYC).", "pydefect, finite-size charge corrections, 7 runs: 2 to 3 s each on 4 vCPUs (AMD EPYC), summing to 15 s.", "Its runs, timed or not, include those on the perfect crystal, and any on an element, but not those behind its hull of competing phases."]}}